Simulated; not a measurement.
{"formula": "Sr2DyCu2GaO7", "space_group": "Ima2", "property": "magnetic ground state among collinear orders", "method": {"name": "r²SCAN+U (U = 3 eV on Cu)", "program": "our DFT code", "known_error": "It can choose the wrong order, or give one to a crystal that really has none, and on three antiferromagnets of divalent Cu in our tests, r²SCAN with a U made the strongest coupling 1.3 to 1.9 times the measured one. Its competing phases and elements may have used one too. Put on one zero, their energies agreed within 0.13 meV per atom in nine of ten, but about one magnetic run in fifty ended in another state."}, "notes": ["The moments are spins alone, and a site's is that within a sphere whose radius is about 0.4 of its atom's shortest bond.", "Dy is calculated as trivalent, with its 4f electrons held in the core, so their moment and levels are left out. Its PAW file is pslibrary's, regenerated with an added f projector that was set by agreement with VASP.", "In our tests on ten oxides and oxychlorides of divalent Cu, the gap in r²SCAN with a U missed measured ones by 0.4 eV on average, and was from 1.0 too narrow to 0.4 too wide."], "caution": "Some of these results are doubtful; see the notes after them.", "structure": {"cell": {"a": 22.832, "b": 5.473, "c": 5.382}, "sites": [["Sr", "8c", 0.1506, 0.0155, 0], ["Dy", "4a", 0, 0, 0.0028], ["Cu", "8c", 0.0723, 0.5007, 0.0033], ["Ga", "4b", 0.25, 0.5703, 0.9608], ["O", "4b", 0.25, 0.618, 0.6115], ["O", "8c", 0.0618, 0.2446, 0.2482], ["O", "8c", 0.0641, 0.7548, 0.7584], ["O", "8c", 0.176, 0.0425, 0.5253]], "relaxed_in": "r²SCAN+U (U = 3 eV on Cu)", "starting_structure": "a calculated one from the Materials Project"}, "values": {"magnetic_order_without_4f_moments": "antiferromagnetic", "kind_of_order_is_decided_in_this_method": true, "net_moment_without_4f_moments_μB_per_formula_unit": 0.0, "site_moments_without_4f_moments_μB": {"Cu": [0.59, -0.59]}, "list_of_orders": [{"order": "spins opposed in all of the Cu–Cu pairs at 3.37 Å, all at 3.84 Å, none at 5.39 Å and all at 8.05 Å", "energy_meV_per_magnetic_atom": -168}, {"order": "the ground state's order (spins opposed in all of the Cu–Cu pairs at 3.37 Å, all at 3.84 Å, none at 5.39 Å and none at 8.05 Å)", "energy_meV_per_magnetic_atom": -168}, {"order": "spins opposed in none of the Cu–Cu pairs at 3.37 Å, all at 3.84 Å, none at 5.39 Å and all at 8.05 Å", "energy_meV_per_magnetic_atom": -164}, {"order": "spins opposed in none of the Cu–Cu pairs at 3.37 Å, all at 3.84 Å, none at 5.39 Å and none at 8.05 Å", "energy_meV_per_magnetic_atom": -164}, {"order": "parallel spins", "energy_meV_per_magnetic_atom": 0}]}, "ground_state": {"method": "r²SCAN+U", "program": "our DFT code", "energy_above_hull_meV_per_atom": 0}, "notes_on_the_results": {"notes": ["By their coarse meshes of k-points, the list's energies can be several meV off.", "Spins are opposed in all of the Cu–Cu pairs at 3.30 Å and in all at 3.84 Å. The pairs that O bridges at over 140° are Cu–O–Cu at 3.84 Å (165 to 169°), all opposed.", "This is the lowest state found from 14 collinear starts. The list's distances and energies, per Cu, are from rougher runs with fewer k-points, on the structure relaxed from parallel spins. With the two compared states relaxed and with the full k-points, this state lies 174 meV per Cu below parallel spins. The list leaves out further states, from −105 up. In the list, the state at 0 is a metal.", "The electrons with a U may settle in several states, and this is the lowest that a search found in this cell."]}}